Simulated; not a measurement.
{"property": "migration barrier, by several methods", "host": "Ga2O3", "host_structure": "β-phase", "defect": "interstitial S", "charge": 2, "unpaired_electrons": 0, "definition": "The highest point of the lowest path that was found on which the guest can travel without end in at least one direction, counted from the defect's lowest form (a form is a relaxed local minimum), at a fixed charge and spin. As for diffusion in equilibrium, the path needn't pass through that form, though a guest that starts there has to get out of it first. The guest may take a host atom's site while that atom stays beside it (within 3.3 Å for the lowest form, unless the path has a lower one, and about 4.5 Å on the way, or 0.3 Å more in the larger cell). It leaves out the energy to form the defect, and any trapping at others. That path is r²SCAN's, for travel along [0 1 0]. A rough first look in r²SCAN tried the charges +2, 0 and −2. This one was taken as the lowest of those over part of the gap. It needn't be the stable one at a given Fermi level.", "in_every_method": "The structures are r²SCAN's, in fixed supercells on the host's r²SCAN lattice, and the other methods' values are at those. A method shares the doubts of those that it builds on. There is no zero-point, thermal or spin–orbit term, and the two functionals have no added dispersion term. The values are for supercells with no spin polarisation, and a state with opposite moments on two parts of the defect can be lower. A charged cell has a uniform background, and no correction, which would nearly cancel in a barrier.", "check_against_measurements": "The only measured barriers of interstitials in oxides were of H, Li and He in TiO₂, SnO₂ and In₂O₃. The methods agreed far better with each other than with those. The search can miss a lower form or path, which no later method would mend, and a measured barrier can include trapping or be along a harder direction.", "methods": [{"method": "r²SCAN", "program": "dft", "how": "Plane-wave PAW DFT, on the host's r²SCAN lattice, with the supercell fixed and all atoms free. Forms were relaxed from many starts and joined by climbing-image elastic bands, in r²SCAN at 420 eV, in 90 sites with one mean-value k-point. The search then went on from its low forms and hops in 240 sites with one mean-value k-point. In all it took 217 relaxations and 202 bands in r²SCAN. r²SCAN's barrier is from single points on the deciding structures, at 520 eV with 2×2×2 k-points. Those runs were made earlier, and aren't among the times below.", "known_error": "It missed 5 measured barriers in oxides by 0.42 eV on average (at worst 1.16 too low).", "barrier_eV": 0.85}, {"method": "HSE06", "program": "dft", "how": "r²SCAN's value, plus the change from r²SCAN to HSE06 in self-consistent single points, in 90 sites at 520 eV with one mean-value k-point.", "known_error": "It missed 5 measured barriers in oxides by 0.44 eV on average (at worst 1.17 too low).", "barrier_eV": 0.84}, {"method": "RPA+ on r²SCAN's orbitals", "program": "dft", "how": "r²SCAN's value, plus the change from r²SCAN to exact exchange with random-phase correlation and a local short-range correction, evaluated once on r²SCAN's orbitals. That is for the whole cell of 90 sites at 500 eV, without the cores' correlation, at the one k-point (½, ½, 0).", "known_error": "It missed 5 measured barriers in oxides by 0.47 eV on average (at worst 1.16 too low). Another k-point moved its change by up to 0.24 eV in a test with a small gap, and by 0.03 or less in four others.", "barrier_eV": 0.84, "each_run_with_its_scf": ["22.1 minutes on 32 vCPUs, with 22 GiB", "25.6 minutes on 32 vCPUs, with 22 GiB"]}, {"method": "RPA+ on HSE06's orbitals", "program": "dft", "how": "HSE06's value, plus the change from HSE06 to exact exchange with random-phase correlation and a local short-range correction, evaluated once on HSE06's orbitals. That is for the whole cell of 90 sites at 500 eV, without the cores' correlation, at the one k-point (½, ½, 0).", "known_error": "It missed 5 measured barriers in oxides by 0.47 eV on average (at worst 1.16 too low). Other k-points moved its change by up to 0.05 eV in five hops in Si and Ge.", "barrier_eV": 0.85, "each_run_with_its_scf": ["27.0 minutes on 32 vCPUs, with 32 GiB", "35.4 minutes on 32 vCPUs, with 32 GiB"]}, {"method": "CCSD(T) embedded in RPA+", "program": "dft", "how": "The value in RPA+ on HSE06's orbitals, plus the change when coupled cluster with singles, doubles and perturbative triples replaces it for a region around the defect, in the same cell and at the same k-point. It keeps about 8 to 11 virtual natural orbitals for each occupied one, with an MP2 correction for more. The rest of the crystal stays in RPA+.", "known_error": "It missed 5 measured barriers in oxides by 0.46 eV on average (at worst 1.13 too low). A larger region or more virtual orbitals moved it by up to 0.03 eV in five simple closed-shell hops.", "why_null": "It wasn't run, since a region of whole shells, with all the nearest neighbours of the atoms that change, would have over about 48 occupied orbitals, the limit that was set for these machines' memory.", "barrier_eV": null}], "structures": {"about": "r²SCAN's places in the smaller cell, in Å, of the atoms near the change, at the minimum and then at the saddle, where like atoms are paired by nearness. The saddle needn't lie beside the minimum, so the arrows needn't show a single hop, and an atom's periodic image may be nearer to the guest than the place that is shown.", "unit_cell_ang": [[12.255, 0.0, 0.0], [0.0, 3.039, 0.0], [-1.386, 0.0, 5.64]], "supercell_ang": [[0.0, -9.117, 0.0], [7.513, -4.558, -5.64], [10.869, 0.0, 5.64]], "atoms": ["S 0.00 0.00 0.00 → 0.27 -0.52 -1.06", "Ga -0.88 -1.43 -2.10 → -1.05 -1.31 -2.78", "Ga -1.53 0.12 1.64 → -0.78 0.31 1.15", "O -0.19 -1.71 -0.31 → 0.13 -1.61 0.02", "O 1.20 0.01 1.09 → 1.12 0.18 1.68", "O 2.19 0.10 -1.54 → 1.86 -0.23 -1.28", "O -1.86 -2.94 -2.30 → -1.85 -2.84 -2.27", "O -2.90 0.12 0.47 → -2.55 0.11 0.54", "O -1.85 0.12 -2.20 → -1.94 0.23 -2.35", "O 0.49 -1.41 -3.32 → 0.59 -1.48 -3.59", "O -0.91 1.70 2.44 → -0.93 1.69 2.45", "O -0.92 -1.49 2.44 → -0.92 -1.39 2.36", "O -0.17 1.97 -0.31 → -0.51 1.82 -0.12", "O -3.01 0.11 3.18 → -3.24 0.09 3.31", "O -1.24 0.11 -4.99 → -1.24 0.02 -4.96", "Ga -0.84 1.67 -2.01 → -0.89 1.72 -1.93", "O -1.29 -2.94 -5.07 → -1.25 -2.92 -5.03", "Ga -2.26 1.71 3.81 → -2.29 1.61 3.72", "Ga -2.28 -1.49 3.81 → -2.28 -1.43 3.65", "O -3.57 -1.39 -3.99 → -3.57 -1.41 -4.01", "Ga 2.87 0.10 0.14 → 2.59 0.08 0.57", "Ga -2.24 -1.39 -5.28 → -2.31 -1.44 -5.39", "Ga 0.99 1.75 3.13 → 0.99 1.65 3.08", "Ga -0.75 3.21 0.95 → -0.75 3.27 0.99", "Ga 2.40 -1.42 -2.67 → 2.46 -1.56 -2.79", "Ga -0.86 -4.45 -1.98 → -0.81 -4.35 -1.97", "O 0.49 1.63 -3.31 → 0.49 1.58 -3.23", "O 2.16 -2.95 -1.47 → 2.04 -2.96 -1.50", "Ga 0.68 0.12 -4.73 → 0.73 0.07 -4.85", "Ga -3.79 1.72 0.25 → -3.54 1.66 0.27", "Ga -3.80 -1.47 0.25 → -3.62 -1.37 0.27", "Ga -3.76 0.12 -2.59 → -3.83 0.17 -2.61", "Ga 1.00 -1.51 3.11 → 0.97 -1.43 3.13", "Ga -3.76 -2.95 -2.62 → -3.78 -2.91 -2.61", "Ga 0.61 -2.94 -4.70 → 0.72 -2.95 -4.87", "Ga -0.77 -2.99 1.00 → -0.75 -2.97 1.09", "O 0.67 0.11 4.07 → 0.65 0.11 4.23"]}, "run_times": ["r²SCAN single point, in the DFT code, 2 runs (91 atoms): 11 s each on 16 vCPUs (AMD EPYC).", "HSE06 single point, in the DFT code, 2 runs (91 atoms): 57 to 59 s each on 16 vCPUs (AMD EPYC).", "RPA+ single point on r²SCAN's orbitals, in the DFT code, 2 runs (91 atoms): 1,331 to 1,535 s each on 32 vCPUs (AMD EPYC).", "RPA+ single point on HSE06's orbitals, in the DFT code, 2 runs (91 atoms): 1,621 to 2,125 s each on 32 vCPUs (AMD EPYC)."]}